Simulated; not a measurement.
{"formula": "LiHo4Ge4", "space_group": "Pnma", "property": "electric field gradients and quadrupole couplings", "method": {"name": "r²SCAN", "program": "our DFT code", "known_error": "In our tests on 74 crystals, 83 quadrupole couplings of various elements lay typically 10% from the measured ones, and within 25% four times in five, though small ones can be far off."}, "notes": ["The gradients are for atoms at rest. Vzz is the tensor's principal value of largest size. A coupling is the size of eQVzz/h, for the isotope's tabulated quadrupole moment Q (Stone, IAEA, INDC(NDS)-0833, 2021). A site's number counts its element's sites in the structure's order.", "In our tests on five metals of lanthanides with 4f in the core, each relaxed in both codes, our DFT code's and VASP's gradients at atoms other than the lanthanide and Pt differed by up to a quarter, and small ones and their asymmetries by more.", "Any hyperfine field from the 4f moments of Ho is left out.", "The remaining notes are on the crystal's structure and ground state.", "Ho is calculated as trivalent, with its 4f electrons held in the core, so their moment and levels are left out. Its PAW file is pslibrary's, regenerated with an added f projector that was set by agreement with VASP."], "caution": "Some of these results are doubtful; see the notes after them.", "structure": {"cell": {"a": 7.093, "b": 14.587, "c": 7.651}, "sites": [["Li", "4c", 0.1622, 0.25, 0.0263], ["Ho", "8d", 0.0172, 0.5986, 0.6872], ["Ho", "8d", 0.1711, 0.6276, 0.1771], ["Ge", "4c", 0.0188, 0.25, 0.5866], ["Ge", "4c", 0.2818, 0.25, 0.3651], ["Ge", "8d", 0.1664, 0.0361, 0.9662]], "relaxed_in": "r²SCAN", "starting_structure": "a calculated one from the Materials Project"}, "values": {"sites": {"Li": {"Vzz_1e21_V_per_m2": -0.07, "asymmetry": 0.72, "Vzz_axis": "towards a neighbouring Ge", "isotope": "7Li", "quadrupole_coupling_size_MHz": 0.069, "highest_NQR_line_MHz": 0.038}, "Ho1": {"Vzz_1e21_V_per_m2": null}, "Ho2": {"Vzz_1e21_V_per_m2": null}, "Ge1": {"Vzz_1e21_V_per_m2": 7.41, "asymmetry": 0.45, "isotope": "73Ge", "quadrupole_coupling_size_MHz": 35.1, "highest_NQR_line_MHz": 5.75}, "Ge2": {"Vzz_1e21_V_per_m2": 12.1, "asymmetry": 0.34, "isotope": "73Ge", "quadrupole_coupling_size_MHz": 57.1, "highest_NQR_line_MHz": 9.43}, "Ge3": {"Vzz_1e21_V_per_m2": 11.3, "asymmetry": 0.88, "isotope": "73Ge", "quadrupole_coupling_size_MHz": 53.3, "highest_NQR_line_MHz": 8.31}}}, "ground_state": {"method": "r²SCAN", "program": "our DFT code", "energy_above_hull_meV_per_atom": 0, "magnetic_order_without_4f_moments": "none"}, "notes_on_the_results": {"notes": ["In 10²¹ V/m², Vzz comes out as +7.53 (asymmetry 0.37) at Ho1 and −3.96 (asymmetry 0.41) at Ho2. That isn't given as a value, since the 4f electrons are frozen as a round shell, which leaves out their own gradient.", "At Ge1, Ge2 and Ge3, a coarser mesh of k-points may change the gradient by up to a quarter, or by 0.04 × 10²¹ V/m² where it is small.", "Where the asymmetry is near 1, Vzz's sign and axis say little."]}, "run_times": {"this_property": ["Our DFT code, r²SCAN single point with electric field gradients, 2 runs (36 atoms): 47 s (64 k-points) and 52 s (144 k-points) on 16 vCPUs (Intel Xeon)."]}}